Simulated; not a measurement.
{"series": "Binding of H₃SiO₄⁻, to give Ni(II) with n × silicate, at a net charge of +2 − n", "what_changes": "the number of ligands, n", "about": "These values are gathered from the members' own records, and the series may have further members that aren't given here. A pair of members is compared in the methods that have both. The methods disagree on it if two put it in opposite orders, each by more than any stated margin, and it's otherwise too close to tell if one is within that margin. Signs are counted likewise. A percentage is null where the mean size is within the margin. Agreement between methods doesn't show that they're right.", "quantities": [{"quantity": "log₁₀ K of binding, with 12 outer waters", "methods_and_checks": ["Single points in def2-TZVPD and SMD water, with any CCSD(T) in a local approximation (DLPNO) and near its basis limit, on B3LYP-D4's structures and vibrations of the lowest forms that a learned potential proposed, at 25 °C. Any CCSD(T) has ωB97M-V's outer waters. All methods share their arrangements, which scatter by about 6 kJ/mol a solute, so small differences between members may be chance. Against 553 binding constants that were measured, or follow from measured constants, ωB97M-V's values with 12 outer waters were 2.5 powers of ten off on average (50% of their mean size), with a mean error of +1.8. The other methods' average misses were: PBE0-D3(BJ) 3.3, r²SCAN-D4 2.9, CCSD(T) 2.5 (on 131). Between like-charged cases that differ only in the ion or the ligand, the 2741 changes were off by 67% of their measured mean size, and 92% of the 1754 of a power of ten or more had the right sign. Within one oxidation state, the 2708 changes were off by 67% of their measured mean size, and 92% of the 1736 of a power of ten or more had the right sign. The check of ωB97M-V, whose marks were 2 powers of ten, 50% and 85%, was missed."], "members": [{"member": "n = 1", "note": "[Ni(H₂O)₆]²⁺ + H₃SiO₄⁻ ⇌ [Ni(H₃SiO₄)(H₂O)₅]⁺ + H₂O.", "ωB97M-V": 4.1, "PBE0-D3(BJ)": 4.0, "r²SCAN-D4": 3.6}, {"member": "n = 2", "note": "[Ni(H₃SiO₄)(H₂O)₅]⁺ + H₃SiO₄⁻ ⇌ [Ni(H₃SiO₄)₂(H₂O)₄] + H₂O.", "ωB97M-V": 0.6, "PBE0-D3(BJ)": 0.9, "r²SCAN-D4": 0.4}], "agreement": {"margin": 0.5, "all methods": {"on_each_member's_sign": {"agree": 1, "disagree": 0, "too_close_to_tell": 1}, "on_each_pair's_order": {"agree": 1, "disagree": 0}}, "PBE0-D3(BJ) against ωB97M-V": {"on_each_member's_sign": {"agree": 2, "disagree": 0}, "on_each_pair's_order": {"agree": 1, "disagree": 0}, "mean_difference": 0.1, "mean_absolute_difference_as_percent_of_the_mean_size": 8.5, "mean_absolute_difference_in_changes_between_members_as_percent_of_their_mean_size": 11.4}, "r²SCAN-D4 against ωB97M-V": {"on_each_member's_sign": {"agree": 1, "disagree": 0, "too_close_to_tell": 1}, "on_each_pair's_order": {"agree": 1, "disagree": 0}, "mean_difference": -0.35, "mean_absolute_difference_as_percent_of_the_mean_size": 14.9, "mean_absolute_difference_in_changes_between_members_as_percent_of_their_mean_size": 8.6}}}, {"quantity": "log₁₀ K of binding, with no outer waters", "methods_and_checks": ["Single points in def2-TZVPD and SMD water, with any CCSD(T) in a local approximation (DLPNO) and near its basis limit, on B3LYP-D4's structures and vibrations of the lowest forms that a learned potential proposed, at 25 °C. Each species' form was chosen by ωB97M-V, allowing for outer waters, and so needn't be its lowest without them, or in another method. Against 553 binding constants that were measured, or follow from measured constants, ωB97M-V's values with no outer waters were 9.3 powers of ten off on average (185% of their mean size), with a mean error of +9.3. The other methods' average misses were: PBE0-D3(BJ) 10.0, r²SCAN-D4 10.1, LC-ωPBE-D3(BJ) 10.4, CCSD(T) 9.1 (on 188). Between like-charged cases that differ only in the ion or the ligand, the 2741 changes were off by 121% of their measured mean size, and 93% of the 1754 of a power of ten or more had the right sign. Within one oxidation state, the 2708 changes were off by 120% of their measured mean size, and 93% of the 1736 of a power of ten or more had the right sign. The check of ωB97M-V, whose marks were 2 powers of ten, 50% and 85%, was missed."], "members": [{"member": "n = 1", "note": "[Ni(H₂O)₆]²⁺ + H₃SiO₄⁻ ⇌ [Ni(H₃SiO₄)(H₂O)₅]⁺ + H₂O.", "ωB97M-V": 10.2, "PBE0-D3(BJ)": 10.8, "r²SCAN-D4": 11.1, "LC-ωPBE-D3(BJ)": 10.5}, {"member": "n = 2", "note": "[Ni(H₃SiO₄)(H₂O)₅]⁺ + H₃SiO₄⁻ ⇌ [Ni(H₃SiO₄)₂(H₂O)₄] + H₂O.", "ωB97M-V": 6.7, "PBE0-D3(BJ)": 7.7, "r²SCAN-D4": 8.2, "LC-ωPBE-D3(BJ)": 7.7}], "agreement": {"margin": 0.5, "all methods": {"on_each_member's_sign": {"agree": 2, "disagree": 0}, "on_each_pair's_order": {"agree": 1, "disagree": 0}}, "PBE0-D3(BJ) against ωB97M-V": {"on_each_member's_sign": {"agree": 2, "disagree": 0}, "on_each_pair's_order": {"agree": 1, "disagree": 0}, "mean_difference": 0.8, "mean_absolute_difference_as_percent_of_the_mean_size": 9.5, "mean_absolute_difference_in_changes_between_members_as_percent_of_their_mean_size": 11.4}, "r²SCAN-D4 against ωB97M-V": {"on_each_member's_sign": {"agree": 2, "disagree": 0}, "on_each_pair's_order": {"agree": 1, "disagree": 0}, "mean_difference": 1.2, "mean_absolute_difference_as_percent_of_the_mean_size": 14.2, "mean_absolute_difference_in_changes_between_members_as_percent_of_their_mean_size": 17.1}, "LC-ωPBE-D3(BJ) against ωB97M-V": {"on_each_member's_sign": {"agree": 2, "disagree": 0}, "on_each_pair's_order": {"agree": 1, "disagree": 0}, "mean_difference": 0.65, "mean_absolute_difference_as_percent_of_the_mean_size": 7.7, "mean_absolute_difference_in_changes_between_members_as_percent_of_their_mean_size": 20.0}}}, {"quantity": "the product's shortest bond from the centre to that ligand, in Å", "methods_and_checks": ["B3LYP-D4 in C-PCM water, with no outer waters. Each species' form was chosen by ωB97M-V, allowing for outer waters, and so needn't be its lowest without them, or in another method."], "members": [{"member": "n = 1", "note": "In [Ni(H₃SiO₄)(H₂O)₅]⁺.", "B3LYP-D4": 2.005}, {"member": "n = 2", "note": "In [Ni(H₃SiO₄)₂(H₂O)₄].", "B3LYP-D4": 2.031}]}]}